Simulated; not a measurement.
{"formula": "SrSn(AsO4)2", "space_group": "C2/m", "property": "electronic permittivity and Born charges", "method": {"name": "HSE06 perturbation theory, with the ions held, on the structure from r²SCAN", "program": "dft", "known_error": "In our tests of HSE06 on 19 crystals without moments, the electronic permittivity was typically 2% from the measured one, and at worst 35% too low."}, "notes": ["The indices and the reflectance, at normal incidence, hold well below the gap and above the vibrations, and the polarisability is by Clausius and Mossotti's relation. A single permittivity is a mean over directions, and the single index and the reflectance follow from the mean electronic permittivity. The principal indices are listed lowest first, and the birefringence is their spread.", "Tensors have x along a and y in the plane of a and b, and a Born tensor is that of the atom at its site's listed position, with a row for each direction of the field. An element's sites are numbered in the structure's order.", "The values leave out spin–orbit coupling.", "The remaining notes are on the crystal's structure and ground state.", "The gap in r²SCAN is typically 20 to 30% too narrow, by our tests."], "caution": "Some of these results are doubtful; see the notes after them.", "values": {"electronic_permittivity": 2.95, "refractive_index": 1.72, "principal_refractive_indices": [1.7, 1.722, 1.732], "birefringence": 0.032, "reflectance_below_the_gap": 0.07, "electronic_polarisability_Å3_per_formula_unit": 16.1, "electronic_permittivity_tensor": [[2.91, 0, -0.03], [0, 3.0, 0], [-0.03, 0, 2.95]], "born_charges_e": [{"site": "Sr", "mean": 2.62, "tensor": [[2.47, 0, 0.09], [0, 2.38, 0], [-0.41, 0, 2.99]]}, {"site": "Sn", "mean": 4.31, "tensor": [[4.44, 0, -0.87], [0, 4.68, 0], [0.66, 0, 3.81]]}, {"site": "As", "mean": 3.52, "tensor": [[3.43, 0, 0.44], [0, 3.88, 0], [-0.32, 0, 3.26]]}, {"site": "O1", "mean": -1.69, "tensor": [[-2.35, 0, -0.75], [0, -1.19, 0], [-0.59, 0, -1.54]]}, {"site": "O2", "mean": -1.58, "tensor": [[-1.66, 0, 0.29], [0, -1.26, 0], [0.46, 0, -1.83]]}, {"site": "O3", "mean": -1.85, "tensor": [[-1.44, -0.7, 0.21], [-0.68, -2.48, 0.38], [0.16, 0.32, -1.64]]}]}, "structure": {"cell": {"a": 8.182, "b": 5.52, "c": 7.607, "beta": 93.35}, "sites": [["Sr", "2a", 0, 0, 0], ["Sn", "2c", 0, 0, 0.5], ["As", "4i", 0.3707, 0, 0.7181], ["O", "4i", 0.2455, 0, 0.5344], ["O", "4i", 0.2979, 0, 0.916], ["O", "8j", 0.0098, 0.2471, 0.296]], "relaxed_in": "r²SCAN", "starting_structure": "a calculated one, made by putting other elements into a structure from the Materials Project or the Crystallography Open Database and relaxing it with the learned potential PET-OMat"}, "ground_state": {"method": "r²SCAN", "program": "dft", "energy_above_hull_meV_per_atom": 15, "magnetic_order": "none"}, "notes_on_the_results": {"notes": ["The structure's stability wasn't tested in HSE06. In r²SCAN a vibration at Γ is imaginary, at 33i cm⁻¹."]}, "run_times": {"this_property": ["HSE06 single point (12 atoms, 18 k-points): 10 s on 16 vCPUs (AMD EPYC).", "HSE06 DFPT permittivity and Born charges with their ground state (12 atoms, 18 k-points, further k-points of its own for the field's response): 49 s on 16 vCPUs (AMD EPYC).", "Together these used 16 vCPU-minutes."]}}